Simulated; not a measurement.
{"reaction": "SnI4 + H2S → SnI3(SH) + HI", "what": "Exchange of I in tin tetraiodide with H2S, in the gas", "ligands": {"SH": "sulfanyl"}, "about": "Each species is calculated as one uncharged molecule in vacuum, in its lowest form found, whatever its form in a real solid, liquid or vapour. Molecules are chosen to fill series, and some have never been made.", "series": ["Exchange of I in MI4 with H2S, in the gas", "Exchange of X in SnX4 with H2S, in the gas", "Exchange of I in SnI4 with a co-reactant, in the gas"], "method": {"program": "The DFT code, in Gaussian basis sets, with all electrons and scalar relativity (X2C).", "structures": "Shapes, conformers and spins were searched with the learned potential OrbMol-v2. The lowest few of each spin were then relaxed in PBE0-D3(BJ), which also gave the harmonic vibrations. That used x2c-TZVPPall on C and H, and the energies' basis on other atoms.", "energies": "Single points on those structures, each with a search for lower electronic states, in x2c-TZVPPall (quadruple zeta from K on) with added diffuse functions, and with no counterpoise correction. Open shells are unrestricted, and so is a singlet where that lowers it. Each species has the spin that is lowest in ωB97M-V, which is the main method. ωB97M(2) is a double hybrid.", "CCSD(T)": "On restricted Hartree–Fock orbitals, in x2c-TZVPPall, plus MP2's change on going to x2c-QZVPPall with added diffuse functions. Hf to Hg instead have cc-pwCVTZ-PP and cc-pwCVQZ-PP, with core potentials. The valence is correlated, with any shells just under it, and the rest is frozen. It isn't extrapolated to a complete basis.", "thermal_terms": "An ideal gas at 1 bar, of rigid rotors with PBE0-D3(BJ)'s unscaled harmonic vibrations. The entropy of modes under about 100 cm⁻¹ is damped by Grimme's formula. Only one conformer counts, so entropies and free energies of floppy molecules are rough. All the methods share these terms, and the spin–orbit shift.", "charges_and_bond_orders": "Intrinsic charges and spin populations come from the DFT code's own form of intrinsic atomic orbitals, and bond orders are Wiberg–Mayer indices in similar orbitals.", "spin_orbit_coupling": "Its shift is that of self-consistent two-component PBE0, in a triple-zeta basis with spin–orbit core potentials on heavy atoms. A light degenerate radical has its first-order lowering instead, and a free F, Cl or Br atom has its hydride's shift plus that lowering (an atom's from the DFT code's built-in PBE atom)."}, "check_against_measurements": "This reaction counts as unchecked, as the check had too few cases like it. On 30 measured exchange enthalpies (nearly all the mean, per ligand, of replacing all of a centre's halides, methyls or hydrides with HF or water), ωB97M-V is off by a mean of 5 kJ/mol (11%), and passes the marks that were set beforehand.", "check_of_the_search": "Of 139 random reactions that were searched again, with 2.5 times the effort and other random starts, 0 of 263 species and 2 of 32 saddles came out over 4 kJ/mol lower. The largest fall in a barrier was 41 kJ/mol (13%). The reaction enthalpies moved by a mean of 0.1 kJ/mol (0.04%). That leaves out 1 whose repeat hadn't ended.", "products_less_reactants": {"enthalpy_at_298_K_kJ_per_mol": {"ωB97M-V": 45.3, "PBE0-D3(BJ)": 46.7, "r²SCAN-D4": 44.9, "ωB97M(2)": 48.5, "CCSD(T)": 46.2}, "agreement": "The 5 values agree on its sign. They span 4 kJ/mol, or 8% of ωB97M-V's.", "its_parts_kJ_per_mol": {"ωB97M-V electronic energy": 46.0, "spin–orbit shift": 2.7, "PBE0-D3(BJ) zero-point energy": -3.5, "heating to 298 K": 0.0}, "PBE0-D3(BJ)_entropy_at_298_K_J_per_mol_K": 23, "ωB97M-V_Gibbs_energy_at_1_bar_kJ_per_mol": {"298 K": 38, "500 K": 33, "700 K": 27}, "D3(BJ)_dispersion's_part_of_PBE0's_value_kJ_per_mol": 0.8}, "barrier": {"path": "One step, in the reactant's spin, in which one molecule of the co-reactant binds to the centre, and passes a hydrogen to the leaving ligand's donor atom. No other mechanism was searched, and one may be faster. Any complex of the two reactants isn't calculated here. Where a Lewis acid meets a base such as NH3 or H2O, the barrier from their complex can be higher by 100 kJ/mol or more.", "search": "It's the lowest found in 16 tries with the learned potential OrbMol-v2, refined in PBE0-D3(BJ). It was followed downhill to both sides in PBE0-D3(BJ) too.", "check_against_measurements": "This kind of step is unchecked, as the check had no such case. A check on 9 measured activation energies (of β-hydride elimination from alkyls of B, Al and Ga, and of the decay of SiH4, Si2H6 and GeH4) missed its marks, as only 5 gave a saddle in PBE0. With ωB97M-V added for such saddles, 9 of the same cases give one, and ωB97M-V is off by a mean of 10 kJ/mol (6.3%), and most on Si2H6, whose saddle lies under its products. Its changes between like molecules are 83% off, and too few are clear for a verdict.", "from_the_separate_reactants_to_the_saddle_without_tunnelling": {"enthalpy_at_298_K_kJ_per_mol": {"ωB97M-V": 103.6, "PBE0-D3(BJ)": 77.1, "r²SCAN-D4": 75.7, "ωB97M(2)": 106.4, "CCSD(T)": 103.2}, "agreement": "The 5 values agree on its sign. They span 31 kJ/mol, or 30% of ωB97M-V's.", "its_parts_kJ_per_mol": {"ωB97M-V electronic energy": 110.0, "spin–orbit shift": 0.2, "PBE0-D3(BJ) zero-point energy": -3.0, "heating to 298 K": -3.5}, "PBE0-D3(BJ)_entropy_at_298_K_J_per_mol_K": -137, "ωB97M-V_Gibbs_energy_at_1_bar_kJ_per_mol": {"298 K": 144, "500 K": 173, "700 K": 200}, "D3(BJ)_dispersion's_part_of_PBE0's_value_kJ_per_mol": -16.9}, "saddle_in_PBE0-D3(BJ)": {"imaginary_wavenumber_cm⁻¹": 340, "breaking": [{"bond": "S–H", "length_Å": 1.58, "order": 0.53}, {"bond": "Sn–I", "length_Å": 3.249, "order": 0.3}], "forming": [{"bond": "I–H", "length_Å": 1.954, "order": 0.44}, {"bond": "Sn–S", "length_Å": 2.546, "order": 0.63}], "moving_hydrogen's_intrinsic_charge_e": 0.1, "centre's_intrinsic_charge_e": 0.68, "atoms_Å": "Sn 0.000 0.000 0.000; I -1.502 0.069 -2.206; I 2.079 -1.510 -0.886; I -1.884 2.424 1.065; I -0.684 -1.296 2.223; S 1.467 2.039 0.413; H 0.044 2.606 0.799; H 1.344 2.426 -0.870"}}, "rates": {"method": "Transition-state theory for this one path, with no tunnelling or recrossing, for a free precursor molecule in 100 Pa of the co-reactant. It's capped where the step or its reverse would outrun the collisions of hard spheres 5 Å across. Where the two bind by over about 90 kJ/mol, most of the precursor can be held as their complex, and reacts more slowly than this. It's the forward rate alone, in the high-pressure limit, so a small molecule at a reactor's pressure can be far slower, and a surface far faster. The rates aren't checked against measurements, and an error of 10 kJ/mol changes one 8-fold at 300 °C. The methods share their entropies, whose error can be tenfold too, and isn't in the spread.", "200 °C": {"log10_of_the_rate_per_s": {"ωB97M-V": -8.7, "PBE0-D3(BJ)": -5.7, "r²SCAN-D4": -5.6, "ωB97M(2)": -9.0, "CCSD(T)": -8.6}, "spread_across_methods_in_powers_of_ten": 3.4, "in_ωB97M-V": {"set_by": "the saddle", "ΔH_kJ_per_mol": 105, "log10_of_the_prefactor_of_exp(−ΔH/RT)_per_s": 2.9}}, "300 °C": {"log10_of_the_rate_per_s": {"ωB97M-V": -6.6, "PBE0-D3(BJ)": -4.2, "r²SCAN-D4": -4.0, "ωB97M(2)": -6.8, "CCSD(T)": -6.5}, "spread_across_methods_in_powers_of_ten": 2.8, "in_ωB97M-V": {"set_by": "the saddle", "ΔH_kJ_per_mol": 106, "log10_of_the_prefactor_of_exp(−ΔH/RT)_per_s": 3.1}}, "400 °C": {"log10_of_the_rate_per_s": {"ωB97M-V": -5.1, "PBE0-D3(BJ)": -3.0, "r²SCAN-D4": -2.9, "ωB97M(2)": -5.3, "CCSD(T)": -5.1}, "spread_across_methods_in_powers_of_ten": 2.4, "in_ωB97M-V": {"set_by": "the saddle", "ΔH_kJ_per_mol": 107, "log10_of_the_prefactor_of_exp(−ΔH/RT)_per_s": 3.2}}}, "species": [{"species": "SnI4", "name": "tin tetraiodide", "formula": "I4Sn", "spin": "singlet", "starts_relaxed": {"by the learned potential": 16, "by DFT, until clearly higher": 3}, "in_PBE0-D3(BJ)": {"bonds_to_the_centre": [{"ligand": "I", "count": 4, "distances_Å": {"Sn–I": 2.666}, "bond_order": 0.92, "relaxed_force_constant_N_per_m": 157, "ligand's_intrinsic_charge_e": -0.16}], "angles_degrees": {"I–Sn–I": [109]}, "centre's_charge_e": {"intrinsic": 0.63, "Bader": 1.32}, "dipole_moment_D": 0.01, "highest_filled_level_eV": -7.94, "orbital_gap_eV": 4.33, "zero_point_energy_kJ_per_mol": 6.5, "entropy_at_298_K_J_per_mol_K": 424, "strongest_harmonic_infrared_bands_[cm⁻¹,km/mol]": [[222, 94]], "atoms_Å": "Sn 0.000 0.000 0.000; I -1.804 -1.247 -1.515; I 2.369 -0.040 -1.224; I -0.758 2.528 0.386; I 0.193 -1.238 2.354"}}, {"species": "H2S", "name": "hydrogen sulfide", "formula": "H2S", "smiles": "S", "spin": "singlet"}, {"species": "SnI3(SH)", "name": "triiodo(sulfanyl)tin", "formula": "HI3SSn", "spin": "singlet", "starts_relaxed": {"by the learned potential": 24, "by DFT, until clearly higher": 4}, "in_PBE0-D3(BJ)": {"bonds_to_the_centre": [{"ligand": "I", "count": 3, "distances_Å": {"Sn–I": 2.671}, "bond_order": 0.9, "relaxed_force_constant_N_per_m": 154, "ligand's_intrinsic_charge_e": -0.18}, {"ligand": "SH", "count": 1, "distances_Å": {"Sn–S": 2.386}, "bond_order": 0.9, "relaxed_force_constant_N_per_m": 196, "ligand's_intrinsic_charge_e": -0.2}], "angles_degrees": {"I–Sn–I": [108, 110], "I–Sn–S": [106, 111]}, "centre's_charge_e": {"intrinsic": 0.71, "Bader": 1.4}, "dipole_moment_D": 0.69, "highest_filled_level_eV": -7.85, "orbital_gap_eV": 4.55, "zero_point_energy_kJ_per_mol": 28.9, "entropy_at_298_K_J_per_mol_K": 447, "strongest_harmonic_infrared_bands_[cm⁻¹,km/mol]": [[124, 16], [221, 69], [361, 29], [714, 4], [2698, 7]], "atoms_Å": "Sn 0.000 0.000 0.000; I -0.060 -2.348 -1.274; I -2.436 1.073 0.072; I 0.902 -0.434 2.476; S 1.384 1.569 -1.148; H 2.478 0.804 -0.981"}}, {"species": "HI", "name": "hydrogen iodide", "formula": "HI", "smiles": "I", "spin": "singlet"}], "run_times": ["search over shapes, conformers and spins, with the learned potential OrbMol-v2, 4 runs (2 to 6 atoms): 10 to 43 s each on 4 vCPUs (AMD EPYC).", "PBE0-D3(BJ) relaxations and vibrations, in the DFT code, 2 runs (5 to 6 atoms): 658 to 747 s each on 8 vCPUs (AMD EPYC).", "single points in four functionals, with PBE0's charges and bond orders, in the DFT code, 3 runs (5 to 8 atoms): 142 to 176 s each on 8 vCPUs (AMD EPYC).", "PBE0-D3(BJ) relaxations and vibrations, in the DFT code, 2 runs (2 to 3 atoms): 8 to 9 s each on 4 vCPUs (AMD EPYC).", "single points in four functionals, with PBE0's charges and bond orders, in the DFT code, 2 runs (2 to 3 atoms): 8 to 10 s each on 4 vCPUs (AMD EPYC).", "PBE0 single points without and with spin–orbit coupling, in the DFT code, 4 runs (2 to 6 atoms): 3 to 23 s each on 4 vCPUs (AMD EPYC).", "CCSD(T) in a triple-zeta basis, and MP2 in a quadruple-zeta one, in the DFT code, 2 runs (5 to 6 atoms): 100 to 102 s each on 16 vCPUs (AMD EPYC).", "CCSD(T) in a triple-zeta basis, and MP2 in a quadruple-zeta one, in the DFT code, 2 runs (2 to 3 atoms): 3 to 7 s each on 4 vCPUs (AMD EPYC).", "search for the saddle point, with the learned potential OrbMol-v2 (8 atoms): 64 s on 4 vCPUs (AMD EPYC).", "PBE0-D3(BJ) saddle search and vibrations, in the DFT code (8 atoms): 1,514 s on 8 vCPUs (AMD EPYC).", "PBE0 single points without and with spin–orbit coupling, in the DFT code (8 atoms): 21 s on 8 vCPUs (AMD EPYC).", "CCSD(T) in a triple-zeta basis, and MP2 in a quadruple-zeta one, in the DFT code (8 atoms): 223 s on 32 vCPUs (Intel Xeon)."]}